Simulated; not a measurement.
{"film": "amorphous In–Ga oxide (In:Ga = 3:1)", "defect": "one added H", "method": "Plane-wave PAW DFT in VASP 6.6.1, with the potentials In_d, Ga_d_GW, Zn, O and H, at 450 eV, in a periodic amorphous cell of about 72 metal atoms, made self-consistent at the one k-point (¼, ¼, ¼). Each run begins with a rough one in PBEsol, which in a charged cell gives a BRMIX warning, as it starts from neutral atoms. Every run is a single point at a structure that r²SCAN relaxed in our DFT code, in a cell that a learned potential had quenched. A defect's structure is a minimum from a search about one site. It needn't be the lowest there, nor its charge the stable one. The cell has one defect for about 100 O, and a uniform background cancels any charge. Its O are matched to the perfect film's by the least movement, which also names any vacant site, and a distance from the defect is from the nearest of that site and its H. The O K edge is the absorption of X-rays by one O's 1s electron, in the dipole approximation, as the mean of three polarisations. The cell is made self-consistent, without spin, with a whole 1s electron or half of one taken from that O and from the cell, in the meta-GGA r²SCAN or LAK. With that density held, the empty levels are found at four special k-points. A line's energy is its level, plus the cost in total energy of the whole hole in the same functional, plus one constant for each method, which puts crystalline ZnO's highest peak at 537.6 eV, the median of seven published spectra, which span 1.1 eV. Lines are Gaussians, 1 eV wide at half height, and there are no vibrations or excitations of a second electron. Everything is for 528 to 548 eV. The edge is where the cross-section first reaches 0.25 Mb, the mean energy is weighted by it, and a peak is a maximum that stands out by 3% of the highest. An initial-state shift is the depth of r²SCAN's 1s level with no hole, less the mean in the perfect cell. For that, the levels of the half of the atoms that lie furthest from the defect are aligned with the perfect cell's. The O is the hydroxyl's, or at a vacancy the one within 4 Å whose level the vacancy changes most, up or down. It's compared with the O at the same site of the perfect film. A film's spectrum would be the mean over all its O. The initial-state shifts aren't corrected for the charged defect's periodic images or background. In, Ga and Zn count as bonded to O within 2.65, 2.35 and 2.5 Å, and to H within 2.45, 2.2 and 2.25, and H to O within 1.3.", "film's_making": "The film is modelled by 8 cubic, periodic and stoichiometric cells of 180 atoms, with no surface and no hydrogen of their own. A learned potential cooled each from a melt, at 10 K/ps from 1,900 to 700 K, at no pressure. r²SCAN relaxed the cells to zero pressure, though a cube keeps a shear stress of about 1 GPa, and aged them: it put a vacancy (neutral, and +2) or a proton at each O, or a hydride beside each metal atom, relaxed, undid that and relaxed again, and kept any form that was over 0.04 eV lower with no O–O or metal–metal bond. A wider search can still find lower ones. A sputtered or ALD film isn't made so, and its structure may differ.", "known_errors": "At three sites in r²SCAN with a whole hole, a 3×3×3 mesh in place of the four k-points changed the cross-section by 1% on average, and moved the edge and peaks by at most 0.1 eV, though a faint peak can come or go. No larger cell was tried, and no second code has repeated a spectrum.", "lab_check": "Six measured peaks of crystalline β-Ga₂O₃, In₂O₃ and Mg(OH)₂ were compared with our nearest ones. On the scale that we had fixed beforehand, from the highest peaks of ZnO and MgO, r²SCAN's with a whole hole were 1.0 eV off on average, or 30% of the peaks' spacing, which misses our bar of 15%. That matched different peaks of MgO, so after seeing the spectra we set the scale here on ZnO alone. On it the miss is 0.5 eV (15%) with a whole hole in either functional, which is no fresh test. Half a hole does as well on the oxides, but gives no separate first peak in the hydroxide. The heights weren't checked, and we found no measured spectrum of a film like these or of a defect.", "series": "O K edges: added H atoms in amorphous In–Ga oxide (In:Ga = 3:1)", "cell": {"name": "cell 7, site 149", "atoms_with_no_defect": "In54 Ga18 O108", "side_Å": 13.26, "film's_density_g/cm³": 6.51}, "charge": "+1", "hydrogen_is": "a hydroxyl", "atoms_within_4_Å_of_the_defect_or_described_below,_by_their_numbers_in_this_cell,_xyz_in_Å": "H 180: 0.00 0.00 0.00; O 85: -0.47 -0.86 0.07; O 166: 0.79 1.71 -0.46; Ga 62: 0.13 -1.82 1.68; In 3: -0.09 -1.90 -1.76; O 128: 1.91 -1.12 1.40; O 164: -2.28 1.09 -0.77; In 50: -1.13 2.69 -0.04; O 133: 0.09 -0.29 -2.96; In 43: -2.94 -0.31 0.70; In 49: 1.50 1.19 -2.38; O 149: -1.72 -1.68 2.26; O 127: -2.29 0.95 2.22; O 129: 1.82 -2.71 -1.64; In 19: -2.12 1.03 -2.80; O 160: 0.73 -3.49 0.88; O 81: 3.31 0.28 -1.73; O 153: 0.08 3.43 1.56; In 29: 3.45 -1.42 -0.56; In 9: 1.99 3.27 0.30; In 8: 3.26 0.31 2.08; O 148: 0.27 0.57 3.89; O 156: -0.16 2.42 -3.12", "O": "atom 85", "is": "a hydroxyl's O", "neighbours_(and_how_many_O_each_metal_has)": "Ga at 1.97 Å (5 O), In at 2.13 Å (4 O), In at 2.60 Å (6 O); H at 0.988 Å", "from_the_defect_Å": 0.99, "in_the_perfect_film": "Ga at 1.86 Å (5 O), In at 2.02 Å (4 O), In at 2.20 Å (6 O)", "moved_from_there_Å": 0.29, "initial-state_shift_in_r²SCAN_eV": 1.31, "of_which_the_change_from_the_perfect_film_eV": 1.62, "absorption_in_the_perfect_film": {"cross-section_in_Mb_at_every_0.5_eV_from_528_eV": {"r²SCAN, whole hole": "0.00 0.00 0.00 0.00 0.02 0.08 0.19 0.35 0.55 0.69 0.74 0.71 0.62 0.53 0.54 0.67 0.72 0.66 0.67 0.67 0.61 0.58 0.63 0.71 0.80 0.81 0.69 0.57 0.51 0.48 0.43 0.36 0.30 0.29 0.30 0.30 0.28 0.27 0.27 0.28 0.30", "r²SCAN, half a hole": "0.00 0.00 0.00 0.01 0.04 0.10 0.21 0.36 0.55 0.67 0.73 0.76 0.70 0.60 0.61 0.70 0.74 0.80 0.79 0.71 0.65 0.69 0.77 0.83 0.92 1.01 0.93 0.74 0.63 0.62 0.56 0.46 0.40 0.38 0.37 0.35 0.32 0.31 0.31 0.32 0.35", "LAK, whole hole": "0.00 0.00 0.00 0.00 0.03 0.09 0.20 0.36 0.55 0.68 0.72 0.69 0.61 0.54 0.57 0.68 0.69 0.64 0.65 0.65 0.58 0.56 0.61 0.69 0.77 0.76 0.65 0.56 0.51 0.47 0.41 0.35 0.30 0.29 0.30 0.28 0.27 0.26 0.26 0.28 0.29"}, "peaks_in_eV_(and_Mb)": {"r²SCAN, whole hole": "533.0 (0.74), 535.8 (0.73), 540.2 (0.83)", "r²SCAN, half a hole": "533.5 (0.76), 536.7 (0.81), 540.5 (1.01)", "LAK, whole hole": "533.0 (0.72), 535.7 (0.71), 537.2 (0.66), 540.2 (0.78)"}, "edge_eV": {"r²SCAN, whole hole": 531.21, "r²SCAN, half a hole": 531.16, "LAK, whole hole": 531.16}, "mean_energy_eV": {"r²SCAN, whole hole": 538.43, "r²SCAN, half a hole": 538.68, "LAK, whole hole": 538.37}}, "absorption_with_the_defect": {"cross-section_in_Mb_at_every_0.5_eV_from_528_eV": {"r²SCAN, whole hole": "0.00 0.00 0.00 0.00 0.00 0.00 0.00 0.00 0.01 0.04 0.12 0.28 0.48 0.64 0.77 0.84 0.80 0.79 0.97 1.24 1.36 1.22 1.02 0.86 0.72 0.61 0.59 0.71 0.84 0.76 0.58 0.41 0.29 0.25 0.27 0.29 0.28 0.29 0.30 0.30 0.31", "r²SCAN, half a hole": "0.00 0.00 0.00 0.00 0.00 0.00 0.00 0.00 0.02 0.07 0.16 0.30 0.46 0.57 0.62 0.64 0.63 0.63 0.71 0.75 0.86 1.11 1.30 1.31 1.13 0.93 0.88 0.99 1.13 1.15 0.94 0.62 0.42 0.37 0.36 0.35 0.35 0.36 0.35 0.36 0.37", "LAK, whole hole": "0.00 0.00 0.00 0.00 0.00 0.00 0.00 0.00 0.01 0.04 0.11 0.25 0.45 0.63 0.77 0.89 0.87 0.85 0.99 1.21 1.29 1.15 0.99 0.85 0.70 0.58 0.55 0.64 0.77 0.75 0.59 0.44 0.32 0.26 0.27 0.29 0.29 0.28 0.29 0.29 0.29"}, "peaks_in_eV_(and_Mb)": {"r²SCAN, whole hole": "535.5 (0.84), 537.9 (1.36), 542.1 (0.84)", "r²SCAN, half a hole": "539.3 (1.33), 542.3 (1.16)", "LAK, whole hole": "535.6 (0.90), 537.9 (1.29), 542.2 (0.79)"}, "edge_eV": {"r²SCAN, whole hole": 533.43, "r²SCAN, half a hole": 533.35, "LAK, whole hole": 533.5}, "mean_energy_eV": {"r²SCAN, whole hole": 539.38, "r²SCAN, half a hole": 540.07, "LAK, whole hole": 539.36}}, "change_from_the_perfect_film_eV": {"edge": {"r²SCAN, whole hole": 2.22, "r²SCAN, half a hole": 2.19, "LAK, whole hole": 2.35}, "mean energy": {"r²SCAN, whole hole": 0.95, "r²SCAN, half a hole": 1.38, "LAK, whole hole": 0.99}}, "run_times": ["r²SCAN ground state, with core levels and field gradients, in VASP, 2 runs (180 to 181 atoms): 654 to 1,353 s each on 16 vCPUs (Intel Xeon).", "r²SCAN single point with a core hole, and its absorption at that density, in VASP, 2 runs (180 to 181 atoms): 2,509 to 3,503 s each on 16 vCPUs (AMD EPYC).", "r²SCAN single point with half a core hole, and its absorption at that density, in VASP, 2 runs (180 to 181 atoms): 1,758 to 3,870 s each on 16 vCPUs (AMD EPYC, Intel Xeon).", "LAK single point with a core hole, and its absorption at that density, in VASP, 2 runs (180 to 181 atoms): 1,981 to 3,986 s each on 16 vCPUs (AMD EPYC, Intel Xeon).", "LAK ground state, with core levels and field gradients, in VASP, 2 runs (180 to 181 atoms): 831 to 1,126 s each on 16 vCPUs (AMD EPYC, Intel Xeon)."]}